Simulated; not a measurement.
{"formula": "BaCaGa2Si2", "space_group": "P6_3/mmc", "property": "optical response and colour of a metal", "method": {"name": "r²SCAN", "program": "dft", "known_error": "In our tests on 21 metals, its reflectance near 633 nm missed the measured one by 4 percentage points in the median, but by 19 to 28 in copper, TiN and AuAl₂, and in an earlier test by 38 in VN."}, "notes": ["The spectrum is that of independent particles, without local fields or spin–orbit coupling. The free electrons' damping isn't calculated, but taken as 0.1 eV. The transitions between bands are smeared by 0.1 eV, and their lifetimes, which would smooth peaks and dips, are left out.", "A reflectance is a flat surface's at normal incidence, and the colour is that of its mirror reflection in daylight. They and ε are means over polarisations. The film is free-standing and has that mean ε, and the sunlight is AM1.5G. The sphere is far smaller than the wavelength, and a value for a range is a mean over photon energy. The dip is the lowest clear local minimum from 390 to 750 nm, and its place is only rough.", "The lowest plasmon is taken as the first energy at which ε₁ rises through zero with an ε₂ under 2, or under 5 if that zero is sharp. The strongest peak of energy loss can lie far higher. Over 8 eV ε₁ often grazes zero, so the plasmon can be many eV wide, and another zero could have counted. Its energy hasn't been tested against measurement."], "values": {"unscreened_plasma_energy_of_free_electrons_eV": 3.32, "least_unscreened_plasma_energy_over_polarisations_eV": 2.74, "polarisation_of_plasmon_and_onset": "across c", "lowest_plasmon_eV": 12.17, "interband_onset_eV": null, "reflectance_percent": {"450 nm": 38, "550 nm": 46, "633 nm": 42, "650 nm": 39}, "permittivity_at_633_nm": {"ε1": 14, "ε2": 12}, "dip_in_reflectance": {"wavelength_nm": 710, "reflectance_percent": 33}, "interband_ε2": {"0.5 eV": 14, "0.75 eV": 14, "1 eV": 18, "1.25 eV": 10, "1.5 eV": 7.5, "2 eV": 13, "3 eV": 12, "5 eV": 7.0}, "colour_CIELAB": {"L*": 73, "a*": -5, "b*": 7, "C*": 8}, "sunlight_absorbed_by_an_opaque_piece_percent": 56, "daylight_through_a_10_nm_film_percent": 28, "width_of_hyperbolic_range_eV": 0.0, "absorption_of_a_small_sphere_in_water_um2_per_um3": {"400 to 700 nm": 13, "700 to 1350 nm": 8.2}, "mean_interband_ε2_from_800_to_2500_nm": 13}, "structure": {"cell": {"a": 4.173, "c": 19.072}, "sites": [["Ba", "2a", 0, 0, 0], ["Ca", "2b", 0, 0, 0.25], ["Ga", "4f", "1/3", "2/3", 0.1473], ["Si", "4f", "1/3", "2/3", 0.6278]], "relaxed_in": "r²SCAN", "starting_structure": "a calculated one from the Open Quantum Materials Database"}, "ground_state": {"method": "r²SCAN", "program": "dft", "energy_above_hull_meV_per_atom": 1, "magnetic_order": "none"}, "notes_on_the_results": {"notes": ["The free electrons' plasma energy is 3.32 eV (3.6 across c and 2.7 along c). The plasmon is given for light polarised across c, where the crystal conducts best. That polarisation's ε₁ first rises through zero at 0.86 eV, but with an ε₂ of 11 that is too damped to count as a plasmon. The lowest zero that is sharp, or has little loss, is the plasmon at 12.17 eV. By axis, the lowest plasmons are: none under 8 eV (a zero at 0.86 eV is too damped) across c and 1.70 eV (a zero at 0.51 eV is too damped) along c.", "Up to 8 eV, the mean ε₂ of the transitions between bands has local peaks of 21 at 0.9 eV, 17 at 2.4 eV and 17 at 3.4 eV. For light polarised across c, the ε₂ of the transitions between bands is already over 1 at 0.3 eV, the lowest energy that is looked at, so no onset is given. A clear window, in which it stays under 1 just above the plasmon, is looked for only where the plasmon lies under 5 eV.", "At 633 nm, depending on the polarisation, it reflects 44% across c and 37% along c, a contrast of 7 points.", "Between 0.5 and 5 eV, a small sphere of it in water absorbs with its most prominent peak at 1.63 eV, where its cross-section for each volume is 13 μm² per μm³ and ε is −2.0 + 5.6i for the polarisation that absorbs most. By 5 eV that cross-section has risen further, to 68. The sphere's plasmon needs ε₁ near −3.5 and a small ε₂.", "From 3.41 eV to 4.63 eV, ε₁ is negative for one polarisation and positive for another, and that is the widest of several such stretches. But to count as hyperbolic it has to be larger in size than ε₂ in both, and no such range is 0.05 eV wide. Within that stretch it comes nearest at 4.39 eV, where ε is −6.9 + 11i across c and 6.3 + 10i along c."]}, "run_times": {"this_property": ["r²SCAN single point with independent-particle optics (12 atoms, 363 k-points, 157 bands, k·p interpolation between the k-points): 90 s on 4 vCPUs (AMD EPYC)."]}}